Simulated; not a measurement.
{"formula": "KLuGe2O6", "space_group": "C2/c", "property": "relaxed structure and formation energy", "method": {"name": "r²SCAN", "program": "dft", "known_error": "On oxides and halides in our tests, it missed measured formation enthalpies by 0.07 eV per atom and volumes by 1% on average. Its competing phases and elements may have used any of our builds. Put on one zero, their energies agreed within 0.13 meV per atom in nine of ten, but about one magnetic run in fifty ended in another state."}, "notes": ["A learned potential took the relaxation's first steps, and DFT finished it. No distortion of lower symmetry was looked for, except any that an order of spins or orbitals brings, so the crystal may be unstable against one.", "The hull is built from a list of measured and predicted phases of these elements, in the same method. Most of those were relaxed by a learned potential and then loosely by DFT, which in a few left the potential's cell as it was.", "A label such as O1 counts that element's sites, in the structure's order.", "The formation energy is relative to bcc K, hcp Lu (ferromagnetic in r²SCAN, unlike the real metal; the moments lower that metal by about 25 meV per Lu atom), diamond Ge and O₂ molecules.", "Our list of phases has no other structure of this formula, so none was compared.", "The gap in r²SCAN is typically 20 to 30% too narrow, by our tests."], "structure": {"cell": {"a": 10.465, "b": 9.728, "c": 5.668, "beta": 104.29}, "sites": [["K", "4e", 0, 0.1836, 0.25], ["Lu", "4e", 0, 0.6063, 0.25], ["Ge", "8f", 0.2163, 0.0876, 0.7858], ["O", "8f", 0.1121, 0.429, 0.1327], ["O", "8f", 0.1518, 0.0151, 0.021], ["O", "8f", 0.1481, 0.2478, 0.7179]], "relaxed_in": "r²SCAN", "before_relaxation": {"source": "a calculated one from the Open Quantum Materials Database", "space_group": "C2/c", "cell": {"a": 10.397, "b": 9.613, "c": 5.642, "beta": 104.51}, "sites": [["K", "4e", 0, 0.1847, 0.25], ["Lu", "4e", 0, 0.6048, 0.25], ["Ge", "8f", 0.2158, 0.0889, 0.7845], ["O", "8f", 0.1106, 0.4281, 0.133], ["O", "8f", 0.1479, 0.0178, 0.0204], ["O", "8f", 0.1493, 0.2524, 0.7134]]}}, "values": {"formation_energy_eV_per_atom": -2.441, "energy_above_hull_meV_per_atom": 0, "cohesive_energy_eV_per_atom": 5.44, "band_gap_eV": 4.08, "gap_is_direct": true, "least_direct_gap_eV": 4.08, "density_g_per_cm3": 5.41, "volume_Å3_per_atom": 13.98, "magnetic_order": "none", "dimensions_of_bonding": 3, "is_polar": false, "nearest_neighbours_Å": {"Ge–O": 1.72, "Lu–O": 2.14, "K–O": 2.72}, "neighbours": {"K": "8 O (2 at 2.72, 2 at 2.79 and 4 at 2.81 Å)", "Lu": "6 O (2 at 2.14, 2 at 2.22 and 2 at 2.28 Å) [LuO₆ octahedron, angles 78 to 104°]", "Ge": "4 O at 1.72 to 1.79 Å [GeO₄ tetrahedron, angles 106 to 119°]", "O1": "1 Ge at 1.75 Å, 2 Lu at 2.22 and 2.28 Å and 1 K at 2.81 Å", "O2": "2 Ge at 1.78 and 1.79 Å (136° apart) and 2 K at 2.72 and 2.81 Å", "O3": "1 Ge at 1.72 Å, 1 Lu at 2.14 Å and 1 K at 2.79 Å"}, "shortest_distances_of_other_pairs_Å": {"Ge–Ge": 3.31, "K–Ge": 3.44, "Lu–Ge": 3.45, "K–Lu": 3.49, "Lu–Lu": 3.51}, "lowest_mixture_of_other_formulas": [{"formula": "Lu2Ge2O7", "space_group": "Fd-3m", "share_of_atoms": 0.44, "formation_energy_eV_per_atom": -2.836, "structure_is_by_analogy": true}, {"formula": "K2Ge4O9", "space_group": "P-3c1", "share_of_atoms": 0.3, "formation_energy_eV_per_atom": -1.929}, {"formula": "K3LuGe2O7", "space_group": "P6_3/mmc", "share_of_atoms": 0.26, "formation_energy_eV_per_atom": -2.337, "structure_is_by_analogy": true}], "energy_above_that_mixture_meV_per_atom": -7}, "notes_on_the_results": {"notes": ["Through its 6 O, Lu shares edges with 2 Lu, and corners with 6 Ge. Through its 4 O, Ge shares corners with 3 Lu and 2 Ge (Ge–O–Ge 136°). That count leaves out K.", "The Lu₂Ge₂O₇ in the mixture lies 18 meV per atom below a measured form, which is in space group P4_12_12 (COD 1563634).", "The relaxed crystal is itself among the listed phases, one from OQMD.", "No moments survive from a start with parallel spins.", "The band gap is direct, at Γ."]}, "run_times": {"relaxation_and_ground_state": ["The learned potential PET-MAD, first guess at the structure, which DFT may not use (20 atoms): 10 s on 4 vCPUs (Intel Xeon).", "r²SCAN single point, 2 runs (20 atoms): 26 s (36 k-points, spin-polarised) and 27 s (144 k-points) on 4 vCPUs (Intel Xeon 6975P-C).", "r²SCAN relaxation (20 atoms, 36 k-points, 5 steps): 18 s on 4 vCPUs (AMD EPYC).", "r²SCAN single point with band energies, 2 runs (20 atoms, 36 k-points): 15 s (bands at 5 k-points) and 38 s (bands at 90 k-points) on 4 vCPUs (Intel Xeon 6975P-C).", "Together these used 8.9 vCPU-minutes."]}}